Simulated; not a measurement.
{"formula": "C13H11NO4", "space_group": "P-1", "property": "orbital make-up of the electronic states", "method": {"name": "r²SCAN+rVV10, with Löwdin's projections of the states", "program": "our DFT code", "known_error": "In our tests on 61 crystals, our DFT code and VASP agreed within 0.05 eV on a centre and 1 point on a share nine times in ten, but another choice of orbitals often changes a share by 10 to 60% of itself, and typically moves a centre by 0.1 eV, or by 0.3 for an early metal's d and 0.7 for a metal's p."}, "notes": ["Our DFT code projects the states on free atoms' orbitals, made orthogonal by Löwdin's method, and our own script averages over energy, so counts and shares are approximate.", "A shell's centre is the mean energy of the middle 80% of its filled states, over all its element's atoms, and its marks are the means around their 10% and 90% points. Its count includes its share of the bonds, so a formally empty shell has one too.", "What a shell has below the lowest energy that is counted, as in the 2s bands of N, O and F, is left out, so its count can be short.", "Energies are from the valence-band top, and states are counted down to −12 eV. A shell may have gaps between its marks, so its centre is a mean and needn't be a level. Weight in a distant band can pull a mark far out, and the centre too.", "The shares of the highest filled and the lowest empty state are means over any states that are degenerate with them. Those within 0.3 eV can differ, since a flatter band nearby can outweigh that state.", "The rest of the states lies in shells that aren't named, such as most elements' outer s, or in no orbital, as between the atoms.", "The remaining notes are on the crystal's structure and ground state.", "In a crystal of molecules, the gap in r²SCAN+rVV10 was typically 35 to 45% narrower than by G₀W₀ in our tests."], "values": {"filled_shells": {"C 2p": {"electrons_per_atom": 2.6, "centre_eV": -5.2, "lower_mark_eV": -9.5, "upper_mark_eV": -1.4}, "H 1s": {"electrons_per_atom": 0.7, "centre_eV": -5.52, "lower_mark_eV": -9.7, "upper_mark_eV": -3.4}, "O 2p": {"electrons_per_atom": 4.5, "centre_eV": -4.55, "lower_mark_eV": -9.0, "upper_mark_eV": -1.4}, "N 2p": {"electrons_per_atom": 3.6, "centre_eV": -3.77, "lower_mark_eV": -9.2, "upper_mark_eV": -1.1}}, "shares_within_0.3_eV_of_the_valence_band_top_percent": {"C 2p": 75, "O 2p": 14, "N 2p": 8, "H 1s": 2, "the rest": 1}, "shares_within_0.3_eV_of_the_conduction_band_bottom_percent": {"C 2p": 83, "O 2p": 11, "H 1s": 2, "N 2p": 1, "the rest": 3}, "shares_of_the_highest_filled_state_percent": {"C 2p": 70, "O 2p": 17, "N 2p": 11, "H 1s": 1, "the rest": 1}, "shares_of_the_lowest_empty_state_percent": {"C 2p": 85, "O 2p": 10, "H 1s": 2, "N 2p": 1, "the rest": 3}}, "structure": {"cell": {"a": 5.399, "b": 7.153, "c": 14.988, "alpha": 95, "beta": 95.31, "gamma": 111.32}, "sites": [["C", "2i", -0.0177, 0.1611, 0.3725], ["C", "2i", 0.0618, 0.3347, 0.8984], ["C", "2i", 0.1674, 0.7278, 0.6474], ["C", "2i", 0.1671, 0.2136, 0.4569], ["C", "2i", 0.1713, 0.9453, 0.3731], ["C", "2i", 0.2454, 0.2902, 0.966], ["C", "2i", 0.2628, 0.7773, 0.3553], ["C", "2i", 0.3466, 0.7432, 0.7272], ["C", "2i", 0.3958, 0.8857, 0.8043], ["C", "2i", 0.3166, 0.2566, 0.1209], ["C", "2i", 0.3579, 0.3968, 0.1962], ["C", "2i", 0.4744, 0.6031, 0.7283], ["C", "2i", 0.4363, 0.1141, 0.1201], ["H", "2i", 0.0466, 0.2467, 0.8334], ["H", "2i", 0.1338, 0.6926, 0.0805], ["H", "2i", 0.1569, 0.4954, 0.8913], ["H", "2i", 0.144, 0.6062, 0.5945], ["H", "2i", 0.1285, 0.6695, 0.2999], ["H", "2i", 0.267, 0.7033, 0.4158], ["H", "2i", 0.3005, 0.9954, 0.8045], ["H", "2i", 0.2645, 0.5069, 0.1934], ["H", "2i", 0.4359, 0.4924, 0.6692], ["H", "2i", 0.4677, 0.834, 0.3381], ["H", "2i", 0.3999, 0.0051, 0.0611], ["O", "2i", 0.1473, 0.2651, 0.047], ["O", "2i", 0.2235, 0.3435, 0.5204], ["O", "2i", 0.2858, 0.0701, 0.4533], ["O", "2i", 0.4598, 0.2831, 0.9538], ["N", "2i", -0.0026, -0.0095, 0.3241]], "relaxed_in": "r²SCAN+rVV10", "starting_structure": "a measured one from the Crystallography Open Database"}, "ground_state": {"method": "r²SCAN+rVV10", "program": "our DFT code", "energy_above_hull_meV_per_atom": 227, "magnetic_order": "none"}, "notes_on_the_results": {"notes": ["The remaining notes are on the crystal's structure and ground state.", "Its volume ends 10% smaller than in the measured structure from which it began. The calculation leaves out thermal and zero-point expansion."]}, "run_times": {"this_property": ["Our DFT code, r²SCAN+rVV10 single point with density of states (58 atoms, 60 k-points, 396-point k-mesh for the density of states): 2.0 min on 16 vCPUs (AMD EPYC)."]}}